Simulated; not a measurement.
{"formula": "Cr3Co2Ga2", "space_group": "R3m", "property": "magnetocrystalline anisotropy and orbital moments", "method": {"name": "r²SCAN with spin–orbit coupling, in the projected form, by second variation, summed by tetrahedra", "program": "dft", "known_error": "On 20 ferromagnetic metals in our tests, given their measured structures and orders, it had the measured easy direction for 16 and the anisotropy constant within a factor of two for 10, but another order can reverse its sign. r²SCAN has no unique form for spins that can tilt. On 60 random magnets with small cells, in the DFT code but with smearing, older PAW data and coarser k-meshes, the spin–orbit part in its multicollinear form, which we trust less, differed from the projected form's by a median of 21%, and had the other sign for 6. In the projected form, second variation came within 10% of self-consistent runs for 56 of the 58 of those that had both."}, "notes": ["The anisotropy is for 0 K, and includes the dipolar energy. We haven't tested the orbital moments against measurements.", "The remaining notes are on the crystal's structure and ground state.", "r²SCAN puts the magnetic metals Cr, Fe and Co too low in energy beside many of their compounds, so one that has been made can seem unstable, most of all where that element is among its competing phases.", "r²SCAN can give a metal moments that are too large, or that the real one lacks, and can choose the wrong order.", "r²SCAN's large moments on Cr made several metals' volumes over 5% too large in our tests."], "caution": "The crystal's structure or ground state is in some doubt; see the notes after the results.", "values": {"anisotropy_constant_MJ_per_m3": -0.26, "anisotropy_energy_meV_per_magnetic_atom": -0.029, "easy_plane_at_right_angles_to": "c", "direction_is_clear_of_the_k_point_error": true, "orbital_moments_μB": {"spins along c": {"Cr1": -0.009, "Cr2": -0.009, "Cr3": -0.007, "Co1": 0.016, "Co2": 0.035}, "spins along a": {"Cr1": -0.011, "Cr2": -0.004, "Cr3": -0.004, "Co1": 0.022, "Co2": 0.041}}}, "structure": {"cell": {"a": 4.093, "c": 18.027}, "sites": [["Cr", "3a", 0, 0, 0], ["Cr", "3a", 0, 0, 0.2768], ["Cr", "3a", 0, 0, 0.5703], ["Co", "3a", 0, 0, 0.1387], ["Co", "3a", 0, 0, 0.711], ["Ga", "3a", 0, 0, 0.4196], ["Ga", "3a", 0, 0, 0.8501]], "relaxed_in": "r²SCAN", "starting_structure": "a calculated one from the Open Quantum Materials Database"}, "ground_state": {"method": "r²SCAN", "program": "dft", "energy_above_hull_meV_per_atom": 71, "magnetic_order": "antiferromagnetic", "kind_of_order_is_decided_in_this_method": false}, "notes_on_the_results": {"notes": ["In the calculated order, spins are opposed in all of the Cr2–Cr3 pairs at 2.47 Å and in none of the Co1–Cr2 pairs at 2.49 Å. An element's sites are numbered as they come in the structure. The real crystal's pattern can be another.", "Spin–orbit coupling is added to the collinear state by second variation. In r²SCAN the spin moments within atomic spheres are Cr1 ±2.51, Cr2 ±2.30, Cr3 ±2.65, Co1 ±0.70, Co2 ±1.32 μB. The magnetic atoms are taken to be those of Cr1, Cr2, Cr3, Co1 and Co2.", "The spins lie in the plane at right angles to c. Along c they cost 0.0286 meV per magnetic atom more, so K = −0.263 MJ/m³, to within about 0.034 from the k-points and how they are summed.", "In meV per magnetic atom, the energy along a less that along c is made of −0.0311 from spin–orbit coupling in second variation with smearing, −0.0075 from removing the smearing and +0.0100 from the dipolar fields between the atoms (without a sample's shape). Half the change in each element's spin–orbit energy is Cr −0.0049, Co −0.0264, Ga +0.0003. That splits what two elements cause together equally between them, and would add up to the first part if second order were exact.", "Orbital moments are means over a site's atoms, projected on orthogonalised (Löwdin) atomic orbitals, in second variation, and positive where parallel to the atom's spin.", "The dipolar part is summed over the spin density of the run without spin–orbit coupling. It leaves out each atom's field on itself, taking an atom to be all the points that lie nearest to it. With touching spheres as the atoms, it would be +0.0109 meV per magnetic atom, in place of +0.0100.", "In its projected form, r²SCAN sees the spin density only along the direction that is being tested, so a tilt of the spins away from that direction has no exchange field.", "The finest k-mesh has 2,048 points. The directions' energies are summed on it by tetrahedra, which have no smearing but converge more slowly with the k-mesh. The density, the spin and orbital moments and the elements' shares have a Gaussian smearing of 0.1 eV. The PAW data and the cutoff, of 561 eV, are the defaults of the DFT code.", "The remaining notes are on the crystal's structure and ground state.", "The magnetic order is undecided, since the lowest states are too close to rank with confidence."]}, "run_times": {"this_property": ["r²SCAN single point (14 atoms, 256 k-points, spin-polarised): 27 s on 4 vCPUs (Intel Xeon).", "NumPy and SciPy, dipolar sum over the spin density: 5 s on 4 vCPUs (Intel Xeon).", "r²SCAN single point with force-theorem magnetic anisotropy, continued from the converged state, 2 runs (14 atoms, 256 k-points, spin-polarised): 2.2 min and 8.6 min (2,048-point k-mesh for the non-self-consistent bands) on 4 vCPUs (Intel Xeon).", "Together these used 45 vCPU-minutes."]}}